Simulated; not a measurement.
{"formula": "HoGa6", "space_group": "P4/nbm", "property": "orbital make-up of the electronic states", "method": {"name": "r²SCAN, with Löwdin's projections of the states", "program": "our DFT code", "known_error": "In our tests on 61 crystals, our DFT code and VASP agreed within 0.05 eV on a centre and 1 point on a share nine times in ten, but another choice of orbitals often changes a share by 10 to 60% of itself, and typically moves a centre by 0.1 eV, or by 0.3 for an early metal's d and 0.7 for a metal's p."}, "notes": ["Our DFT code projects the states on free atoms' orbitals, made orthogonal by Löwdin's method, and our own script averages over energy, so counts and shares are approximate.", "A shell's centre is the mean energy of the middle 80% of its filled states, over all its element's atoms, and its marks are the means around their 10% and 90% points. Its count includes its share of the bonds, so a formally empty shell has one too.", "Energies are from the Fermi level, and states are counted down to −17 eV. A shell may have gaps between its marks, so its centre is a mean and needn't be a level. Weight in a distant band can pull a mark far out, and the centre too.", "Densities of states are of both spins, and are converged to about 5%, except beside narrow peaks and in dips. Those at the Fermi level are averaged over about 0.1 eV, so beside a steep edge they take in its tail.", "The rest of the states lies in shells that aren't named, such as most elements' outer s, or in no orbital, as between the atoms. Most metals' empty p shells aren't projected on, so their neighbours' counts and shares take in part of that weight.", "The d shell of Ho is wide enough to take in part of the neighbours' states, so its weight in the filled states and at the Fermi level can be too high.", "The remaining notes are on the crystal's structure and ground state.", "Ho is calculated as trivalent, with its 4f electrons held in the core, so their moment and levels are left out. Its PAW file is pslibrary's, regenerated with an added f projector that was set by agreement with VASP."], "structure": {"origin_choice": 2, "cell": {"a": 5.908, "c": 7.48}, "sites": [["Ho", "2c", 0.75, 0.25, 0], ["Ga", "4g", 0.25, 0.25, 0.1615], ["Ga", "8m", 0.0676, 0.9324, 0.3506]], "relaxed_in": "r²SCAN", "starting_structure": "a calculated one from the Materials Project"}, "values": {"filled_shells": {"Ho 5d": {"electrons_per_atom": 2.2, "centre_eV": -2.65, "lower_mark_eV": -7.5, "upper_mark_eV": -0.5}, "Ga 4s": {"electrons_per_atom": 1.0, "centre_eV": -6.55, "lower_mark_eV": -10.4, "upper_mark_eV": -2.0}, "Ga 4p": {"electrons_per_atom": 2.0, "centre_eV": -3.94, "lower_mark_eV": -9.0, "upper_mark_eV": -1.0}}, "states_at_the_fermi_level_per_eV_per_atom": 0.15, "mean_states_per_eV_per_atom_in_ranges_from_the_fermi_level": {"−1.5 to 0 eV": 0.33, "−0.3 to 0 eV": 0.16, "0 to 0.3 eV": 0.14, "0 to 1.5 eV": 0.32}, "shares_at_the_fermi_level_percent": {"Ga 4p": 57, "Ho 5d": 23, "Ga 4s": 17, "the rest": 3}, "states_at_the_fermi_level_per_eV_per_atom_of_its_element": {"Ho 5d": 0.24, "Ga 4s": 0.029, "Ga 4p": 0.1}}, "ground_state": {"method": "r²SCAN", "program": "our DFT code", "energy_above_hull_meV_per_atom": 0, "magnetic_order_without_4f_moments": "none"}, "notes_on_the_results": {"notes": ["Within 1.5 eV of the Fermi level the density of states, per eV and atom and averaged over about 0.1 eV, is highest (0.57) at the upper end of that range. Within 1.5 eV of the Fermi level it is lowest (0.14) at +0.20 eV."]}, "run_times": {"this_property": ["Our DFT code, r²SCAN single point with density of states (14 atoms, 180 k-points, 1,089-point k-mesh for the density of states): 26 s on 16 vCPUs (AMD EPYC)."]}}